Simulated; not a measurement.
{"formula": "Cs2CeBr5", "space_group": "Pnma", "property": "electric field gradients and quadrupole couplings", "method": {"name": "r²SCAN+U (U = 1 eV on Ce)", "program": "dft", "known_error": "In our tests on 74 crystals, none a known magnet or with a U, 83 quadrupole couplings lay typically 10% from the measured ones, but small ones can be far off, and in four salts with nearly degenerate d orbitals Fe's Mössbauer splittings were mostly 1.6 to 3 times too large."}, "notes": ["The gradients are for atoms at rest. Vzz is the tensor's principal value of largest size. A coupling is the size of eQVzz/h, for the isotope's tabulated quadrupole moment Q (Stone, IAEA, INDC(NDS)-0833, 2021). A site's number counts its element's sites in the structure's order.", "Spin–orbit coupling is left out, which can move the gradients at and beside Ce. In our tests it moved some heavy elements' by next to nothing, and Bi's in Bi₂Se₃ by over half.", "The gradients are those of the magnetic state, whose order, uneven filling of the orbitals or slight distortion can give a site a gradient or an asymmetry that the structure's symmetry forbids. Where it makes a site's atoms differ, the largest is given. An NQR line leaves out the hyperfine field of that order, which would split it.", "The remaining notes are on the crystal's structure and ground state.", "In our tests on UO₂, CeO₂ and CeF₃, the gap in r²SCAN+U was about 1 to 3 eV too narrow (against the measured gaps in Chen and Kaltsoyannis, J. Phys. Chem. C 126, 11426, 2022; Lukens et al., Chemical Science, 2023; and Itoh et al., Journal of Luminescence, 2009).", "r²SCAN+U can choose the wrong magnetic order, or give one to a crystal that really has none."], "caution": "Some of these results are doubtful; see the notes after them.", "structure": {"cell": {"a": 14.296, "b": 9.665, "c": 9.025}, "sites": [["Cs", "8d", 0.1688, 0.0104, 0.0738], ["Ce", "4c", 0.0044, 0.25, 0.567], ["Br", "4c", 0.0127, 0.25, 0.8981], ["Br", "4c", 0.1807, 0.25, 0.401], ["Br", "4c", 0.3047, 0.25, 0.8575], ["Br", "8d", 0.0635, 0.5454, 0.6658]], "relaxed_in": "r²SCAN+U (U = 1 eV on Ce)", "starting_structure": "a calculated one from the Alexandria database"}, "values": {"sites": {"Cs": {"Vzz_1e21_V_per_m2": 3.22, "asymmetry": 0.82, "isotope": "133Cs", "quadrupole_coupling_size_MHz": 0.267, "highest_NQR_line_MHz": 0.053}, "Ce": {"Vzz_1e21_V_per_m2": null}, "Br1": {"Vzz_1e21_V_per_m2": 9.28, "asymmetry": 0.37, "Vzz_axis": "along c (towards a neighbouring Ce)", "isotope": "79Br", "quadrupole_coupling_size_MHz": 69.3, "highest_NQR_line_MHz": 35.4}, "Br2": {"Vzz_1e21_V_per_m2": 6.33, "asymmetry": 0.25, "Vzz_axis": "towards a neighbouring Ce", "isotope": "79Br", "quadrupole_coupling_size_MHz": 47.2, "highest_NQR_line_MHz": 23.9}, "Br3": {"Vzz_1e21_V_per_m2": 6.87, "asymmetry": 0.71, "Vzz_axis": "towards a neighbouring Ce", "isotope": "79Br", "quadrupole_coupling_size_MHz": 51.3, "highest_NQR_line_MHz": 27.7}, "Br4": {"Vzz_1e21_V_per_m2": 7.3, "asymmetry": 0.89, "Vzz_axis": "at 35° to its shortest bond (to Ce)", "isotope": "79Br", "quadrupole_coupling_size_MHz": 54.5, "highest_NQR_line_MHz": 30.6}}}, "ground_state": {"method": "r²SCAN+U", "program": "dft", "energy_above_hull_meV_per_atom": 0, "magnetic_order": "ferromagnetic", "kind_of_order_is_decided_in_this_method": false}, "notes_on_the_results": {"notes": ["In 10²¹ V/m², Vzz comes out as −5.45 (asymmetry 0.16) at Ce. That isn't given as a value, since the f shell may be partly filled, and this calculation can't be relied on for which of its orbitals are filled.", "By Löwdin's projections, Br1's p orbital along the axis of Vzz holds 1.75 electrons, and the two across it 1.83 each on average; Br3's p orbital along the axis of Vzz holds 1.76 electrons, and the two across it 1.82 each on average; Br4's p orbital along the axis of Vzz holds 1.76 electrons, and the two across it 1.83 each on average. These counts move charge from anions to cations, so they compare only between sites with like neighbours, and to about 0.03 electron. In our tests an imbalance of under 0.2 electron followed the gradient poorly.", "Where the asymmetry is near 1, Vzz's sign and axis say little.", "The remaining notes are on the crystal's structure and ground state.", "The magnetic order is undecided, since the lowest states are too close to rank with confidence.", "The electrons with a U may settle in several states, and this is the lowest that a search found in this cell."]}, "run_times": {"this_property": ["r²SCAN+U single point with electric field gradients (32 atoms, 36 k-points, spin-polarised): 2.6 min on 16 vCPUs (Intel Xeon).", "r²SCAN+U single point (32 atoms, 36 k-points, spin-polarised): 2.8 min on 16 vCPUs (Intel Xeon).", "Together these used 88 vCPU-minutes."]}}